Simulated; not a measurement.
{"formula": "Cs3RbK4Cl8", "space_group": "R-3m", "property": "refractive index and optical absorption", "method": {"name": "r²SCAN+rVV10 by independent particles, moved to HSE06's gap, without excitons, local fields, phonons or spin–orbit coupling", "program": "dft", "known_error": "In our tests on 54 crystals with direct gaps over 1.2 eV, it missed the refractive index measured below the gap by 3% on average, while Abbe numbers were about a quarter too high, and absorption near the edge was often only half the measured."}, "notes": ["The onsets rest on HSE06's gap, which is too narrow in such halides, and leave out excitons, which lower a real edge and so take back part of that error. In our tests on five, that gap lay from 1.5 eV under the measured edge of absorption to 0.3 above it.", "The remaining notes are on the crystal's structure and ground state.", "The gap of a halide in r²SCAN+rVV10 is typically 25 to 35% too narrow, by our tests."], "structure": {"cell": {"a": 9.173, "c": 22.935}, "sites": [["Cs", "9d", 0.5, 0, 0.5], ["Rb", "3b", 0, 0, 0.5], ["K", "3a", 0, 0, 0], ["K", "9e", 0.5, 0, 0], ["Cl", "6c", 0, 0, 0.2602], ["Cl", "18h", 0.163, 0.837, 0.5913]], "relaxed_in": "r²SCAN+rVV10", "starting_structure": "a calculated one from the Alexandria database"}, "values": {"refractive_index_at_long_wavelengths": 1.56, "electronic_permittivity": 2.45, "refractive_index_at_589_nm": 1.58, "birefringence_at_long_wavelengths": 0.002, "birefringence_at_589_nm": 0.003, "abbe_number": 50, "onset_of_direct_absorption_at_1_per_μm_eV": 6.36, "onset_above_band_gap_eV": 0.04, "onset_of_direct_absorption_at_10_per_μm_eV": 7.02, "direct_absorption_at_589_nm_per_μm": 0, "efficiency_of_an_ideal_solar_cell_0.5_μm_thick_by_direct_absorption_percent": 0.0}, "ground_state": {"method": "r²SCAN+rVV10", "program": "dft", "energy_above_hull_meV_per_atom": 28, "magnetic_order": "none"}, "notes_on_the_results": {"notes": ["Every transition is moved up by 0.81 eV, which makes the least direct gap 6.32 eV, as in HSE06. That is also its band gap. The calculated cell is nearly 4 copies of a smaller one, whose bands it folds together, so the least direct gap here may be an indirect gap of that smaller cell.", "The transition across r²SCAN+rVV10's least direct gap, at Γ in this cell's folded zone, is allowed: its Kane energy 2|p|²/m is 1.90 eV, as a mean over polarisations (0.00 across c and 5.7 along c). Another strong transition lies only 0.05 eV higher, and isn't counted.", "The polarisations' onsets lie close together: their spread, from where one reaches 1 per μm to where all do, is 0.04 eV.", "Up to 13 eV, the mean ε₂, smoothed by 0.1 eV, has peaks of 3.1 at 9.2 eV, 3.5 at 10.7 eV and 2.8 at 12.1 eV."]}, "run_times": {"this_property": ["HSE06 single point with band energies (16 atoms, 2×2×2 k-mesh, bands at 1 k-point): 26 s on 16 vCPUs (Intel Xeon).", "r²SCAN+rVV10 single point with independent-particle optics (16 atoms, 3×3×3 k-mesh, 167 bands, k·p interpolation between the k-points): 2.2 min on 4 vCPUs (Intel Xeon).", "r²SCAN+rVV10 single point with independent-particle optics (16 atoms, 3×3×3 k-mesh, 1 k-point for the optics, 58 empty bands): 48 s on 4 vCPUs (Intel Xeon).", "Together these used 19 vCPU-minutes."]}}